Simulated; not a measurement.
{"formula": "TiO2", "space_group": "Pbcn", "property": "infrared spectrum", "method": {"name": "r²SCAN, from the harmonic vibrations at Γ and the Born charges", "program": "dft", "known_error": "In our tests of r²SCAN on 200 measured infrared and Raman lines of 41 crystals, half of the frequencies were within 1.6% and nine in ten within 7%, soft ones worst, but no intensity was compared with a measurement."}, "notes": ["By symmetry, the optical modes are 4Ag + 5B1g + 4B2g + 5B3g, seen in Raman spectra alone; 4B1u + 3B2u + 4B3u, seen in infrared spectra alone; and 4Au, seen in neither.", "The lines are at their harmonic, transverse frequencies. Stability away from Γ wasn't calculated. Only some are described one by one, mostly the strongest. Intensities are areas, averaged over directions and for a mole of the formula as it's written. A relative one has the largest as 100, and is null where symmetry forbids the line. Brackets give the direction of the field that is absorbed. Only the main shares of the kinetic energy are given. A line with no motion named may still stretch bonds.", "The remaining notes are on the crystal's structure and ground state.", "A real form can lie above another if it is made at high pressure or temperature. DFT can also misrank two forms, as r²SCAN puts rutile above anatase, and hcp Co above bcc.", "In a wide-gap oxide of Ti, V, Nb, Ta, Mo or W, the gap in r²SCAN is typically 0 to 15% below the measured edge of absorption, by our tests."], "caution": "Some of these results are doubtful; see the notes after them.", "structure": {"cell": {"a": 4.545, "b": 5.514, "c": 4.894}, "sites": [["Ti", "4c", 0, 0.1757, 0.25], ["O", "8d", 0.2289, 0.1182, 0.5809]], "relaxed_in": "r²SCAN", "starting_structure": "a measured one from the Crystallography Open Database"}, "values": {"infrared_active_lines": 11, "strongest_line_cm-1": 201, "its_intensity_km_per_mol": 1576, "total_intensity_km_per_mol": 6824, "highest_polar_longitudinal_frequency_cm-1": 850, "lines": [{"frequency_cm-1": 147, "symmetry": "B3g", "relative_intensity": null, "raman_active": true, "kinetic_energy": "Ti 96%"}, {"frequency_cm-1": 200, "symmetry": "B1u (∥ c)", "relative_intensity": 94, "raman_active": false, "kinetic_energy": "O 65%, Ti 35%", "motion": "stretches Ti–O"}, {"frequency_cm-1": 201, "symmetry": "B3u (∥ a)", "relative_intensity": 100, "raman_active": false, "kinetic_energy": "O 64%, Ti 36%"}, {"frequency_cm-1": 303, "symmetry": "B2u (∥ b)", "relative_intensity": 74, "raman_active": false, "kinetic_energy": "O 62%, Ti 38%"}, {"frequency_cm-1": 354, "symmetry": "B3u (∥ a)", "relative_intensity": 74, "raman_active": false, "kinetic_energy": "O 95%", "motion": "stretches Ti–O"}, {"frequency_cm-1": 422, "symmetry": "B1u (∥ c)", "relative_intensity": 39, "raman_active": false, "kinetic_energy": "O 62%, Ti 38%", "motion": "stretches Ti–O"}, {"frequency_cm-1": 436, "symmetry": "B2u (∥ b)", "relative_intensity": 25, "raman_active": false, "kinetic_energy": "O 98%"}, {"frequency_cm-1": 550, "symmetry": "B1u (∥ c)", "relative_intensity": 12, "raman_active": false, "kinetic_energy": "Ti 55%, O 45%", "motion": "stretches Ti–O"}, {"frequency_cm-1": 709, "symmetry": "B2u (∥ b)", "relative_intensity": 6, "raman_active": false, "kinetic_energy": "O 100%", "motion": "stretches Ti–O"}, {"frequency_cm-1": 822, "symmetry": "B2g", "relative_intensity": null, "raman_active": true, "kinetic_energy": "O 95%", "motion": "stretches Ti–O"}], "all_absorbing_lines_cm-1": [200, 201, 255, 296, 303, 354, 422, 436, 484, 550, 709], "their_relative_intensities": [94, 100, 5, 0, 74, 74, 39, 25, 4, 12, 6]}, "ground_state": {"method": "r²SCAN", "program": "dft", "energy_above_hull_meV_per_atom": 8, "magnetic_order": "none"}, "notes_on_the_results": {"notes": ["The second strongest line, at 200 cm⁻¹, is 94% as strong as the strongest, so a small error could make them change places.", "The Born charges, as means over directions and each element's atoms, are 6.18 for Ti and −3.09 for O.", "The remaining notes are on the crystal's structure and ground state.", "The crystal lies 8 meV per atom above another structure of this formula, a measured one (COD 7206075) in space group I4_1/amd."]}, "run_times": {"this_property": ["r²SCAN DFPT Γ-point phonons, permittivity and Born charges with their ground state (12 atoms, 72 k-points, 288-point k-mesh for the field's response in a reduced basis): 3.2 min on 4 vCPUs (AMD EPYC 9R45)."]}}